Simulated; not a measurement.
{"formula": "Ni3PtO6", "space_group": "P2_1/c", "property": "relaxed structure and formation energy", "method": {"name": "r²SCAN+U (U = 2.4 eV on Ni)", "program": "our DFT code", "known_error": "On oxides and halides with a U in our tests, it missed measured formation enthalpies by 0.03 eV per atom and volumes by 1% on average. Its competing phases and elements may have used any of our builds. Put on one zero, their energies agreed within 0.13 meV per atom in nine of ten, but about one magnetic run in fifty ended in another state."}, "notes": ["A learned potential took the relaxation's first steps, and DFT finished it. No distortion of lower symmetry was looked for, except any that an order of spins or orbitals brings, so the crystal may be unstable against one.", "The values with spin–orbit coupling rest on a further run, with no atom moved and the spins started along c. All the others leave it out. In our tests on six compounds, our DFT code and VASP differed by 0.01 eV per atom on average in the coupling's effect on the formation energy.", "The hull is built from a list of measured and predicted phases of these elements, in the same method. Most of those were relaxed by a learned potential and then loosely by DFT, which in a few left the potential's cell as it was.", "The energies of the metals with a U, and of O₂, F₂ and Cl₂, each have a shift that is fitted to measured formation enthalpies.", "The states at the Fermi level are averaged over about 0.1 eV.", "A label such as Ni1 counts that element's sites, in the structure's order.", "The formation energy is relative to Ni's fitted energy, fcc Pt and O₂'s fitted energy.", "r²SCAN+U can choose the wrong magnetic order, or give one to a crystal that really has none."], "caution": "Some of these results are doubtful; see the notes after them.", "values": {"formation_energy_eV_per_atom": -0.865, "energy_above_hull_meV_per_atom": 102, "band_gap_eV": 0.0, "states_at_fermi_level_per_eV_per_atom": 0.31, "unenhanced_sommerfeld_coefficient_mJ_per_K2_per_mol_of_atoms": 0.73, "density_g_per_cm3": 7.85, "volume_Å3_per_atom": 9.89, "magnetic_order": "ferromagnetic", "kind_of_order_is_decided_in_this_method": true, "net_moment_μB_per_formula_unit": 4.0, "formation_energy_with_spin_orbit_eV_per_atom": -0.875, "band_gap_with_spin_orbit_eV": 0.0, "states_at_fermi_level_with_spin_orbit_per_eV_per_atom": 0.31, "dimensions_of_bonding": 3, "is_polar": false, "nearest_neighbours_Å": {"Ni–O": 1.87, "Pt–O": 1.96}, "neighbours": {"Ni1": "6 O (2 at 1.87, 2 at 2.03 and 2 at 2.24 Å) [NiO₆ octahedron, uneven bonds, angles 77 to 103°]", "Ni2": "6 O at 1.92 to 2.15 Å", "Pt": "6 O (2 at 1.96, 2 at 1.97 and 2 at 2.02 Å) [PtO₆ octahedron, angles 82 to 98°]", "O1": "3 Ni (1 at 1.87, 1 at 1.92 and 1 at 2.10 Å) and 1 Pt at 1.96 Å", "O2": "1 Pt at 2.02 Å and 3 Ni (1 at 2.03, 1 at 2.13 and 1 at 2.15 Å)", "O3": "3 Ni (1 at 1.96, 1 at 2.00 and 1 at 2.24 Å) and 1 Pt at 1.97 Å"}, "shortest_distances_of_other_pairs_Å": {"Ni–Ni": 2.74, "Ni–Pt": 2.99}, "lowest_mixture_of_other_formulas": [{"formula": "Ni7O8", "space_group": "Fm-3m", "share_of_atoms": 0.643, "formation_energy_eV_per_atom": -1.166, "structure_is_from": "our own calculations"}, {"formula": "PtO2", "space_group": "Pnnm", "share_of_atoms": 0.3, "formation_energy_eV_per_atom": -0.724, "structure_is_from": "the Materials Project"}, {"formula": "O2", "share_of_atoms": 0.057}], "energy_above_that_mixture_meV_per_atom": 102}, "structure": {"cell": {"a": 5.085, "b": 5.113, "c": 9.105, "beta": 123.36}, "sites": [["Ni", "2a", 0, 0, 0], ["Ni", "4e", 0.2009, 0.0566, 0.7032], ["Pt", "2d", 0.5, 0, 0.5], ["O", "4e", 0.1253, 0.1771, 0.4627], ["O", "4e", 0.1968, 0.6962, 0.39], ["O", "4e", 0.4151, 0.1029, 0.2687]], "relaxed_in": "r²SCAN+U (U = 2.4 eV on Ni)", "before_relaxation": {"source": "a calculated one from the Alexandria database", "space_group": "P2_1/c", "cell": {"a": 5.166, "b": 5.217, "c": 9.193, "beta": 123.66}, "sites": [["Ni", "2a", 0, 0, 0], ["Ni", "4e", 0.2034, 0.055, 0.7052], ["Pt", "2d", 0.5, 0, 0.5], ["O", "4e", 0.1286, 0.1756, 0.4629], ["O", "4e", 0.2026, 0.6991, 0.3904], ["O", "4e", 0.4108, 0.1008, 0.2675]]}}, "notes_on_the_results": {"notes": ["Through its 6 O, Ni1 shares faces with 2 Ni, and corners with 6 Ni (Ni–O–Ni 108 to 117°) and 6 Pt. Through its 6 O, Ni2 shares a face with 1 Ni, edges with 1 Ni and 2 Pt, and corners with 7 Ni (Ni–O–Ni 108 to 138°) and 2 Pt. Through its 6 O, Pt shares edges with 4 Ni, and corners with 10 Ni.", "Another structure of this formula, one from Alexandria in space group R3, lies 85 meV per atom below the crystal. That structure has a formation energy of −0.950 eV per atom and 9.9 Å³ per atom, and is listed with 10 atoms in its primitive cell. On its own mesh of k-points, that structure's gap is zero in r²SCAN+U (a full calculation may find another magnetic order, and a gap that differs by about 1 eV).", "Occupations of the d shells' natural orbitals, out of 1 for each spin, with U = 2.4 eV on Ni: Ni1, majority 1.00, 0.99 × 2, 0.98, 0.85 and minority 1.00, 0.99 × 2, 0.24, 0.16; Ni2, majority 1.00, 0.99 × 2, 0.97, 0.91 and minority 1.00, 0.99 × 2, 0.20, 0.16.", "The electrons with a U may settle in several states, and this is the lowest that a search found in this cell.", "The crystal comes out as a metal with its U, which suits insulators: a U favours moments, and an order of charges or orbitals that would open a gap can be missed."]}, "run_times": {"relaxation_and_ground_state": ["The learned potential PET-OMat, first guess at the structure, which DFT may not use (20 atoms): 12 s on 4 vCPUs (AMD EPYC).", "Our DFT code, r²SCAN+U single point, 4 runs (20 atoms, spin-polarised): from 8 s (24 k-points, light settings) to 23 s (60 k-points) on 4 vCPUs (AMD EPYC), summing to 57 s.", "Our DFT code, r²SCAN+U single point, 17 runs: from 6 s (20 atoms, 150 k-points, light settings) to 2.2 min (40 atoms, 240 k-points, spin-polarised) on 16 vCPUs, summing to 11 min.", "Our DFT code, r²SCAN+U search for the lowest filling of the orbitals, 2 runs (20 atoms, 18 k-points, spin-polarised, light settings): 14 to 70 s each on 4 vCPUs (AMD EPYC).", "Our DFT code, r²SCAN+U relaxation, 3 runs (spin-polarised, 7 steps): from 84 s (20 atoms, 200 k-points) to 4.0 min (40 atoms, 96 k-points) on 16 vCPUs (Intel Xeon), summing to 8.6 min.", "Our DFT code, r²SCAN+U single point with band energies, 3 runs (20 atoms, 480 k-points, spin-polarised): from 24 s (bands at 20 k-points) to 52 s (bands at 311 k-points) on 16 vCPUs, summing to 2.0 min.", "Our DFT code, r²SCAN+U single point with density of states (20 atoms, 96 k-points, 768-point k-mesh for the density of states, spin-polarised): 26 s on 16 vCPUs (AMD EPYC).", "Our DFT code, r²SCAN+U+SOC single point with density of states (20 atoms, 96 k-points, 768-point k-mesh for the density of states): 3.5 min on 16 vCPUs (Intel Xeon).", "Together these used 7.0 vCPU-hours."]}}